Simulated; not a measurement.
{"formula": "La3Ga5SiO14", "space_group": "P3", "property": "refractive index and optical absorption", "method": {"name": "r²SCAN by independent particles, moved to HSE06's gap, without excitons, local fields, phonons or spin–orbit coupling", "program": "dft", "known_error": "In our tests on 54 crystals with direct gaps over 1.2 eV, it missed the refractive index measured below the gap by 3% on average, while Abbe numbers were about a quarter too high, and absorption near the edge was often only half the measured."}, "notes": ["r²SCAN misplaces the f levels of La, so the transitions from or to them are unreliable.", "The remaining notes are on the crystal's structure and ground state.", "The gap in r²SCAN is typically 20 to 30% too narrow, by our tests."], "values": {"refractive_index_at_long_wavelengths": 1.87, "electronic_permittivity": 3.48, "refractive_index_at_589_nm": 1.89, "refractive_index_at_589_nm_by_polarisation": {"across c": 1.89, "along c": 1.9}, "birefringence_at_long_wavelengths": 0.008, "birefringence_at_589_nm": 0.008, "abbe_number": 47, "onset_of_direct_absorption_at_1_per_μm_eV": 5.67, "onset_above_band_gap_eV": 0.14, "onset_of_direct_absorption_at_10_per_μm_eV": 6.45, "direct_absorption_at_589_nm_per_μm": 0, "efficiency_of_an_ideal_solar_cell_0.5_μm_thick_by_direct_absorption_percent": 0.0}, "measured": ["Measured on La3Ga5SiO14 (P321): refractive index 1.9 (single crystal, in the basal plane, typical value).", "Measured on La3Ga5SiO14 (langasite, P321): refractive index 1.909 (single crystal, at 589 nm, in the basal plane, 298 K).", "Measured on La3Ga5SiO14 (langasite, P321): refractive index 1.921 (single crystal, at 589 nm, along c, 298 K).", "Measured on La3Ga5SiO14 (P321): refractive index 1.91 (single crystal, along c, typical value).", "Measured on La3Ga5SiO14 (P321): size of the birefringence 0.0112 (at 589.3 nm, optically positive, prism goniometry)."], "structure": {"cell": {"a": 8.182, "c": 5.086}, "sites": [["La", "3d", 0.329, 0.0819, 0], ["Ga", "1a", 0, 0, 0.4862], ["Ga", "1b", "1/3", "2/3", 1.0194], ["Ga", "3d", 0.098, 0.6648, 0.5038], ["Si", "1c", "2/3", "1/3", 0.5542], ["O", "1a", 0, 0, 0.8424], ["O", "1c", "2/3", "1/3", 0.2372], ["O", "3d", -0.0067, 0.7928, 0.3346], ["O", "3d", 0.121, 0.5078, 0.2707], ["O", "3d", 0.2122, 0.4378, 0.7992], ["O", "3d", 0.5137, 0.3811, 0.6917]], "relaxed_in": "r²SCAN", "starting_structure": "a calculated one from the Materials Project"}, "ground_state": {"method": "r²SCAN", "program": "dft", "energy_above_hull_meV_per_atom": 1, "magnetic_order": "none"}, "notes_on_the_results": {"notes": ["Every transition is moved up by 1.06 eV, which makes the least direct gap 5.54 eV, as in HSE06. That is also its band gap, to within 0.02 eV.", "The transition across r²SCAN's least direct gap, at Γ, is weak: its Kane energy 2|p|²/m is 0.57 eV, as a mean over polarisations (0.00 across c and 1.7 along c). The first transition at that point whose mean Kane energy is 1 eV or more lies 0.11 eV higher.", "The polarisations' onsets lie close together: their spread, from where one reaches 1 per μm to where all do, is 0.07 eV.", "Up to 13 eV, the mean ε₂, smoothed, has a peak of 4.6 at 9.8 eV.", "The onsets share the error of HSE06's gap. In our tests on crystals other than halides to which it gave 4 to 6 eV, HSE06 missed 14 measured band gaps by 0.4 eV on average, nearly always too narrow, and 28 edges of absorption by as much, either way."]}, "run_times": {"this_property": ["HSE06 single point with band energies (23 atoms, 24 k-points, bands at 1 k-point): 31 s on 16 vCPUs (AMD EPYC).", "r²SCAN single point with independent-particle optics, 2 runs (23 atoms, 72 k-points): 46 s (1 k-point for the optics, 75 empty bands) and 13 min (102 empty bands) on 4 vCPUs (AMD EPYC).", "Together these used 64 vCPU-minutes."]}}